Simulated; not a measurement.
{"formula": "Sr6PdPt2", "space_group": "P-31m", "property": "Bader charges", "method": {"name": "r²SCAN, with Bader's analysis of the density", "program": "our DFT code", "known_error": "In our tests on over 100 crystals, our DFT code's and VASP's mean charges of an element differed by 0.01 e in the median, and by about 0.3 e at most, in perchlorates, where our DFT code's match a calculation with all the electrons."}, "notes": ["A Bader charge is not an oxidation state: in a salt it's usually smaller, and in an alloy it also counts how the atoms share the space.", "Our own script averages the atoms' charges, and gives any maximum of the density on a bond between two like atoms of a non-metal or metalloid to those atoms.", "Electrons between the atoms, as in an electride, count as an atom's unless the density has a maximum there.", "The values leave out spin–orbit coupling."], "structure": {"cell": {"a": 7.427, "c": 7.125}, "sites": [["Sr", "6k", 0.3348, 0, 0.2587], ["Pd", "1a", 0, 0, 0], ["Pt", "2d", "1/3", "2/3", 0.5]], "relaxed_in": "r²SCAN", "starting_structure": "a calculated one from the Alexandria database"}, "values": {"mean_charges_e": {"Sr": 1.14, "Pd": -2.58, "Pt": -2.13}, "mean_basin_volumes_Å3": {"Sr": 28.7, "Pd": 67.6, "Pt": 50.2}}, "ground_state": {"method": "r²SCAN", "program": "our DFT code", "energy_above_hull_meV_per_atom": 38, "magnetic_order": "none"}, "run_times": {"this_property": ["Our DFT code, r²SCAN single point with Bader charges (9 atoms, 7×7×7 k-mesh): 29 s on 4 vCPUs (AMD EPYC)."]}}